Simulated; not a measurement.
{"what": "The passage of one Ca atom through monolayer 1T-PtS₂ with no defect.", "series": ["Metals through monolayer 1T-PtS₂ with no defect (the metal changes)", "Ca through openings in monolayer 1T-PtS₂ (the opening changes)", "Ca through sheets with no defect (the sheet changes)"], "method": "Plane-wave PAW DFT in our DFT code, with a smooth cutoff about 570 eV, Gaussian smearing of 0.01 eV, a dipole correction and a search for lower electronic states at each minimum and top. Structures, and every value that names no other method, are from r²SCAN+rVV10 on Γ alone, at its own lattice constant. The values of HSE06+rVV10, rev-vdW-DF2, RPBE are single points at those structures, and not their own minima or saddles. HSE06's rVV10 has our DFT code's own fitted damping. RPBE has no dispersion. Each value under energies includes the change that r²SCAN+rVV10 gave on a Γ-centred 3×3 k-mesh. The periodic cell is neutral, with one guest, and the sheet free-standing, with no substrate, metal film or field. Energies are static, with no zero-point or thermal terms, and with collinear spin and no spin–orbit coupling.", "search": "The learned potential PET-MAD-S 1.6 proposed the structures: it dropped the atom on up to ten spots of each face (or of one, where they're alike) and put it at 16 random places in the sheet, all within 2.4 Å of the cell's middle, and relaxed 15 ways through, of which 2 had their minima relaxed in DFT. The minima and tops given here were then relaxed in r²SCAN+rVV10, with every atom free and the cell fixed, the tops by a climbing elastic band. The atom was also dropped on any of the usual sites that those lacked in r²SCAN+rVV10 itself. The path is the lowest over all those hops, which may be joined through copies by symmetry. Hops that looked far lower than the highest weren't climbed. No path was tried on which the atom stays behind in place of one of the sheet's, so a lower route may exist.", "lab_check": "The barriers are unchecked, as we found no measured one for a metal's passage through a known opening. Against related measurements, mostly on supported sheets or bulk crystals, r²SCAN+rVV10 missed two of our marks. Taking a top under the free atom's energy plus 0.3 eV as passable, it gave 4 of 5 reported outcomes (3 of them inferred with DFT's help), but not the only one that was blocked, Au at bilayer silica. For K on graphene it gave a binding 46% (0.46 eV) stronger, and a height just over 7% lower, than those on graphite, against marks of 25% and 7%. It met our marks on 6 bond lengths in graphene's holes (1.2% off on average; 4 are EXAFS fits of N-doped carbon powders) and on adatoms' sites and magnetism (5 of 6 right, but not Co's site).", "known_errors": "The search can miss a lower path or minimum. A second one, with other random starts and twice the effort, moved 5 of 58 random cases' barriers by over 0.1 eV: one down by 0.4 eV (53%), and four up by 8 to 14%. Another learned potential led DFT to a barrier over 0.1 eV lower in 2 of 27 (by 4 to 5%), and to such a deeper minimum in 1 of 28 (by 7% of its binding). Cells about twice as large moved 10 barriers by 0.05 eV on average (1.5% of their mean, but 45% of the smallest), and their binding energies by up to 7%, though the cases that depend most on the k-mesh weren't among them. In 4 cases VASP, on the same structures, differed by up to 0.02 eV in the barrier (at most 8%) and up to 0.13 eV in the binding energy (29% of that one).", "definitions": "A minimum counts if the guest has pulled none of the sheet's atoms from its place, or else only where no other was found. A landing is the lowest such one that an atom dropped from that side relaxed into, which can lie within the sheet, or at which the proposed paths stopped at over 1.8 Å from the middle on that side, if the way from there has the same top. A barrier is the path's top over that landing, so it leaves out the energy to get away again afterwards. The binding energy is the free atom's and the empty sheet's, less that of the deepest minimum that counts, which needn't lie on the path. A height is over the sheet's middle plane, as that lies about the atom. The solid metal is fcc Ca.", "empty_sheet": {"cell": "Pt16S32", "unstrained_lattice_constant_A": 3.524, "faces_are_alike": true, "widest_straight_channel_radius_to_the_nuclei_A": 1.16, "cell_moment_muB": {"r²SCAN+rVV10": 0.0, "HSE06+rVV10": 0.0, "rev-vdW-DF2": 0.0, "RPBE": 0.0}, "highest_filled_and_lowest_empty_level_from_the_upper_vacuum_eV": {"r²SCAN+rVV10": [-6.82, -4.58], "HSE06+rVV10": [-7.11, -4.36]}}, "free_atom_moment_muB": {"r²SCAN+rVV10": 0.0, "HSE06+rVV10": 0.0, "rev-vdW-DF2": 0.0, "RPBE": 0.0}, "energies": {"barrier_from_above_eV": {"r²SCAN+rVV10": 3.22, "HSE06+rVV10": 3.27, "rev-vdW-DF2": 2.91, "RPBE": 2.95}, "binding_energy_eV": {"r²SCAN+rVV10": 3.28, "HSE06+rVV10": 3.07, "rev-vdW-DF2": 2.81, "RPBE": 2.27}, "top_over_the_free_atom_eV": {"r²SCAN+rVV10": 0.11, "HSE06+rVV10": 0.39, "rev-vdW-DF2": 0.27, "RPBE": 0.89}, "top_over_the_deepest_minimum_eV": {"r²SCAN+rVV10": 3.39, "HSE06+rVV10": 3.46, "rev-vdW-DF2": 3.07, "RPBE": 3.16}, "deepest_minimum_over_the_solid_metal_eV": {"r²SCAN+rVV10": -1.05}, "top_over_the_solid_metal_eV": {"r²SCAN+rVV10": 2.35}}, "agreement": {"barrier_from_above": "The 4 functionals span 0.36 eV (11% of r²SCAN+rVV10's value), and agree on the sign.", "binding_energy": "The 4 functionals span 1.01 eV (31% of r²SCAN+rVV10's value), and agree on the sign.", "top_over_the_free_atom": "The 4 functionals span 0.78 eV (709% of r²SCAN+rVV10's value), and agree on the sign."}, "rates": {"about": "log₁₀ of the passages a second of an atom at the upper landing, by Arrhenius's law with an assumed, and not calculated, attempt frequency of 10¹³ per second. It leaves out getting away on the far side, and the atom's leaving by easier ways.", "at_100_C": {"r²SCAN+rVV10": -30.5, "HSE06+rVV10": -31.2, "rev-vdW-DF2": -26.3, "RPBE": -26.8, "spread_in_decades": 4.9}, "at_400_C": {"r²SCAN+rVV10": -11.1, "HSE06+rVV10": -11.5, "rev-vdW-DF2": -8.8, "RPBE": -9.1, "spread_in_decades": 2.7}}, "landing_from_above": {"height_A": 2.49, "nearest_neighbours_A": {"S": [2.53, 2.57, 2.71], "Pt": [3.08, 3.32]}, "guest_hirshfeld_moment_muB": 0.0, "guest_bader_charge_e": 1.5, "sheet_bonds_opened": ["Pt–S from 2.39 to 3.25 Å"], "largest_move_of_a_sheet_atom_A": 0.82, "cell_moment_muB": {"r²SCAN+rVV10": 0.0, "HSE06+rVV10": 0.0, "rev-vdW-DF2": 0.0, "RPBE": 0.0}, "highest_filled_and_lowest_empty_level_from_the_upper_vacuum_eV": {"r²SCAN+rVV10": [-4.42, -3.81], "HSE06+rVV10": [-4.78, -3.6]}}, "deepest_minimum": {"height_A": 2.71, "nearest_neighbours_A": {"S": [2.61, 2.69, 2.69], "Pt": [2.82]}, "guest_hirshfeld_moment_muB": 0.0, "guest_bader_charge_e": 1.5, "sheet_bonds_opened": ["Pt–S from 2.39 to 3.27 Å"], "largest_move_of_a_sheet_atom_A": 0.77, "cell_moment_muB": {"r²SCAN+rVV10": 0.0, "HSE06+rVV10": 0.0, "rev-vdW-DF2": 0.0, "RPBE": 0.0}, "highest_filled_and_lowest_empty_level_from_the_upper_vacuum_eV": {"r²SCAN+rVV10": [-4.36, -3.68], "HSE06+rVV10": [-4.72, -3.47]}}, "top_of_the_path": {"height_A": -1.26, "nearest_neighbours_A": {"S": [2.48, 2.69, 2.69, 2.8], "Pt": [2.57, 2.84, 2.99]}, "guest_hirshfeld_moment_muB": 0.0, "guest_bader_charge_e": 1.41, "sheet_bonds_opened": ["Pt–S from 2.39 to 4.19 Å", "Pt–S from 2.39 to 4.49 Å", "Pt–S from 2.39 to 3.96 Å"], "largest_move_of_a_sheet_atom_A": 2.19, "cell_moment_muB": {"r²SCAN+rVV10": 0.0, "HSE06+rVV10": 0.0, "rev-vdW-DF2": 0.0, "RPBE": 0.0}, "highest_filled_and_lowest_empty_level_from_the_upper_vacuum_eV": {"r²SCAN+rVV10": [-5.74, -5.35], "HSE06+rVV10": [-6.09, -5.21]}, "energy_of_bending_the_sheet_alone_eV": 6.27}, "path": {"about": "From above to below, in r²SCAN+rVV10, without the finer mesh. Energies count from the landing from above, and the images' include the smearing's entropy.", "steps": [{"minimum_eV": 0.0, "height_A": 2.49, "nearest_neighbours_A": {"S": [2.53, 2.57, 2.71], "Pt": [3.08, 3.32]}}, {"hop": "not climbed, as it looked far lower than the highest"}, {"minimum_eV": 0.2, "height_A": 3.0, "nearest_neighbours_A": {"S": [2.62, 2.66, 2.66], "Pt": [3.02]}}, {"hop": "not climbed, as it looked far lower than the highest"}, {"minimum_eV": 0.17, "height_A": 2.67, "nearest_neighbours_A": {"S": [2.6, 2.6, 2.66], "Pt": [3.1]}}, {"hop": "climbed", "top_eV": 3.23, "images_height_A": [2.67, 1.55, 0.54, -0.31, -1.26, -2.05, -2.64, -2.67, -2.49], "images_eV": [0.17, 0.61, 1.49, 2.4, 3.23, 2.85, 1.05, 0.23, 0.0], "images_cell_moment_muB": [0, 0, 0, 0, 0, 0, 0, 0, 0]}, {"minimum_eV": 0.0, "height_A": -2.49, "nearest_neighbours_A": {"S": [2.53, 2.57, 2.71], "Pt": [3.08, 3.32]}}], "higher_paths_tops_eV": [3.43]}, "structures": {"about": "Cartesian positions in Å, from r²SCAN+rVV10, of the guest and of 24 of the sheet's atoms about its way.", "cell": [[14.094, 0.0, 0.0], [-7.047, 12.206, 0.0], [0.0, 0.0, 16.0]], "empty": ["Pt -0.88 1.53 0.00", "S 0.88 0.51 1.25", "S -0.88 -0.51 -1.25", "S -0.88 3.56 1.25", "S -2.64 2.54 -1.25", "Pt 2.64 -4.58 0.00", "Pt 0.88 -1.53 0.00", "S 2.64 -2.54 1.25", "S 0.88 -3.56 -1.25", "Pt 2.64 1.53 0.00", "S 4.40 0.51 1.25", "S 2.64 -0.51 -1.25", "Pt 0.88 4.58 0.00", "S 2.64 3.56 1.25", "S 0.88 2.54 -1.25", "Pt 4.40 -1.53 0.00", "S 4.40 2.54 -1.25", "Pt -4.40 1.53 0.00", "S -2.64 0.51 1.25", "S -4.40 -0.51 -1.25", "Pt -0.88 -4.58 0.00", "Pt -2.64 -1.53 0.00", "S -0.88 -2.54 1.25", "S -2.64 -3.56 -1.25"], "landing_from_above": ["Ca -0.59 -0.75 2.59", "Pt -0.86 1.52 0.02", "S 1.05 0.58 1.13", "S -0.91 -0.60 -1.09", "S -0.86 3.58 1.24", "S -2.62 2.52 -1.21", "Pt 2.63 -4.55 0.03", "Pt 0.93 -1.49 0.01", "S 2.68 -2.47 1.20", "S 0.79 -3.52 -1.10", "Pt 2.73 1.58 -0.15", "S 4.45 0.55 1.12", "S 2.98 -0.32 -1.55", "Pt 0.88 4.57 -0.05", "S 2.66 3.57 1.18", "S 0.85 2.54 -1.31", "Pt 4.44 -1.49 -0.08", "S 4.47 2.56 -1.39", "Pt -4.40 1.54 0.03", "S -2.64 0.53 1.36", "S -4.34 -0.52 -1.20", "Pt -0.94 -4.63 0.11", "Pt -2.71 -1.58 0.17", "S -1.43 -2.96 1.70", "S -2.68 -3.55 -1.13"], "deepest_minimum": ["Ca 0.66 -1.65 2.70", "Pt -0.88 1.51 -0.01", "S 0.96 0.53 1.14", "S -0.92 -0.60 -1.15", "S -0.88 3.56 1.23", "S -2.62 2.53 -1.24", "Pt 2.63 -4.57 -0.01", "Pt 0.94 -1.49 -0.11", "S 2.70 -2.48 1.14", "S 0.78 -3.55 -1.15", "Pt 2.71 1.56 -0.09", "S 4.45 0.53 1.16", "S 3.00 -0.30 -1.53", "Pt 0.87 4.57 -0.02", "S 2.64 3.56 1.23", "S 0.88 2.54 -1.29", "Pt 4.47 -1.48 -0.09", "S 4.45 2.57 -1.32", "Pt -4.39 1.53 0.01", "S -2.63 0.53 1.30", "S -4.34 -0.52 -1.22", "Pt -0.94 -4.61 0.13", "Pt -2.70 -1.56 0.13", "S -1.42 -2.86 1.70", "S -2.67 -3.57 -1.13"], "top_of_the_path": ["Ca 0.64 -0.15 -1.45", "Pt -1.03 1.63 0.00", "S 0.83 0.59 1.13", "S -1.83 -0.05 -1.65", "S -0.85 3.54 1.40", "S -2.80 2.66 -1.12", "Pt 2.67 -4.68 -0.03", "Pt 2.07 -2.27 -1.67", "S 2.38 -2.42 0.60", "S 0.88 -4.18 -1.64", "Pt 2.66 1.57 -0.07", "S 4.33 0.49 1.23", "S 3.31 -0.26 -1.76", "Pt 0.88 4.59 0.13", "S 2.62 3.48 1.31", "S 0.82 2.64 -1.27", "Pt 4.48 -1.53 -0.04", "S 4.47 2.61 -1.19", "Pt -4.48 1.55 0.16", "S -2.67 0.53 1.31", "S -4.57 -0.48 -1.08", "Pt -0.87 -4.56 -0.08", "Pt -2.74 -1.49 0.01", "S -0.83 -2.47 1.01", "S -2.71 -3.53 -1.22"]}, "run_times": ["relaxation with r²SCAN+rVV10 in our DFT code (3 atoms): 8 s on 8 vCPUs (AMD EPYC).", "starting structures, relaxed by the learned potential PET-MAD-S 1.6 (48 atoms): 29 s on 4 vCPUs (AMD EPYC).", "r²SCAN+rVV10 relaxations in our DFT code, with searches for lower electronic states, 9 runs (48 to 49 atoms): 41 to 422 s each on 16 vCPUs (AMD EPYC, Intel Xeon).", "a search for resting places and paths, by the learned potential PET-MAD-S 1.6 (49 atoms): 1,015 s on 8 vCPUs (AMD EPYC).", "r²SCAN+rVV10 climbing elastic band in our DFT code, with a search for lower electronic states at its top, 2 runs (49 atoms): 797 to 1,169 s each on 16 vCPUs (AMD EPYC).", "single points in our DFT code, with searches for lower electronic states, by r²SCAN+rVV10, rev-vdW-DF2, RPBE, 5 runs (1 to 49 atoms): 54 to 2,379 s each on 16 vCPUs (AMD EPYC, Intel Xeon).", "HSE06+rVV10 single point in our DFT code, started from r²SCAN+rVV10's, with searches for lower electronic states, 4 runs (48 to 49 atoms): 26 to 41 s each on one H100.", "single points in our DFT code, with searches for lower electronic states, by r²SCAN+rVV10 (48 atoms): 336 s on 16 vCPUs (AMD EPYC).", "HSE06+rVV10 single point in our DFT code, started from r²SCAN+rVV10's, with searches for lower electronic states (1 atoms): 15 s on one H200.", "r²SCAN+rVV10 relaxation of the solid metal in our DFT code (1 atoms): 28 s on 8 vCPUs (AMD EPYC)."]}